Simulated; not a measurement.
{"formula": "Ti6CuAl", "space_group": "P-6m2", "property": "magnetic ground state among collinear orders", "method": {"name": "r²SCAN", "program": "dft", "known_error": "On metals with no moment on V to Ni or in an f shell in our tests, it told rightly whether a magnet has a net moment or is an antiferromagnet in 4 of 7, gave moments to 7 of 18 that have no magnetic order, and made weak magnets' moments several times too large. Its competing phases and elements may have used any of our builds. Put on one zero, their energies agreed within 0.13 meV per atom in nine of ten, but about one magnetic run in fifty ended in another state."}, "notes": ["The moments are spins alone, and a site's is that within a sphere whose radius is about 0.4 of its atom's shortest bond.", "A label such as Ti1 counts that element's sites, in the structure's order.", "r²SCAN can give a metal moments that are too large, or that the real one lacks, and can choose the wrong order."], "caution": "Some of these results are doubtful; see the notes after them.", "structure": {"cell": {"a": 5.684, "c": 4.628}, "sites": [["Ti", "3j", 0.4948, 0.5052, 0], ["Ti", "3k", 0.8377, 0.1623, 0.5], ["Cu", "1a", 0, 0, 0], ["Al", "1d", "1/3", "2/3", 0.5]], "relaxed_in": "r²SCAN", "starting_structure": "a calculated one from the Alexandria database"}, "values": {"magnetic_order": "antiferromagnetic", "kind_of_order_is_decided_in_this_method": true, "net_moment_μB_per_formula_unit": 0.0, "site_moments_μB": {"Ti1": [0.45, -0.45, 0.28, -0.28], "Ti2": [0.66, -0.66, 0.61, -0.61], "Cu": [0.07, -0.07]}, "list_of_orders": [{"order": "the ground state's order (spins opposed in 2/3 of the Ti1–Ti1 pairs at 2.75 Å, none of the Ti2–Ti2 pairs at 2.77 Å, 1/3 of the Ti1–Ti2 pairs at 2.87 Å and none of the Ti2–Ti2 pairs at 4.64 Å)", "energy_meV_per_magnetic_atom": -3.0}, {"order": "spins opposed in none of the Ti2–Ti2 pairs at 2.77 Å and all at 4.64 Å (0.6 μB on only half of the Ti)", "energy_meV_per_magnetic_atom": -1.2}, {"order": "spins opposed in none of the Ti1–Ti1 pairs at 2.75 Å, none of the Ti2–Ti2 pairs at 2.77 Å, 2/3 of the Ti1–Ti2 pairs at 2.87 Å and none of the Ti2–Ti2 pairs at 4.64 Å", "energy_meV_per_magnetic_atom": 0.0}, {"order": "parallel spins", "energy_meV_per_magnetic_atom": 0}]}, "ground_state": {"method": "r²SCAN", "program": "dft", "energy_above_hull_meV_per_atom": 66}, "notes_on_the_results": {"notes": ["By their coarse meshes of k-points, the list's energies can be several meV off.", "Spins are parallel out to 2.86 Å, and opposed in 2/3 of the Ti2–Ti2 pairs at 2.92 Å and in none of the Ti1–Ti2 pairs at 3.98 Å. That leaves out the Ti atoms with smaller moments.", "This is the lowest state found from 17 collinear starts. The list's distances and energies, per magnetic atom, are from rougher runs with fewer k-points, on the structure relaxed from parallel spins. With the two compared states relaxed and with the full k-points, this state lies 4.1 meV per magnetic atom below parallel spins. The list leaves out further states, from +11.6 up. The atoms that count as magnetic here are 2/3 of the Ti.", "In its magnetic order, a distortion shifts atoms by up to 0.01 Å, which is averaged out in the structure that is given."]}}